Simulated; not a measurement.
{"material": "amorphous Hf₀.₈B₀.₂O₁.₃₈N₀.₃₅ on GaN", "family": "amorphous insulators on GaN and silicon carbide", "design": {"channel": "GaN", "host": "Hf", "guest": "B", "share": 0.2, "nitrogen": 0.2}, "what": "one cell of amorphous Hf₀.₈B₀.₂O₁.₃₈N₀.₃₅", "formula": "Hf32B8N14O55", "method": "Quenched from the melt with the learned potential PET-MAD, which also gave the vibrations, and relaxed with its cell in r²SCAN (our DFT code). The gap with vibrations is from one snapshot, so its difference from the gap at rest is noisy. A gap is at Γ. It passes over one filled level for every 20 anions, and up to as many empty ones that are spread over fewer than ten atoms. The optical permittivity is from r²SCAN in VASP.", "check_against_measurements": {"summary": "Barriers for holes were compared with 18 photoemission values from three groups, mostly of simple oxides on GaN. A change of insulator within one group's values was 0.63 eV off, against 1.03 eV for predicting no change, but among the metal oxides alone it was hardly better than predicting no change. Barriers for electrons failed the same check (1.6 eV off, no better than no change), and oxynitrides, the interface's own dipole and the other properties are unchecked.", "properties": {"barrier for holes": {"bar": "missed, with an error in a change of 0.63 eV, where 0.5 was allowed and predicting no change gives 1.03", "least_change_taken_as_resolved": "0.65 eV"}}, "failed": {"barrier for electrons": "an error in a change of 1.63 eV, against a bar of 0.50 and 1.60 for predicting no change"}}, "known_limit": "Against 12 measured cases on GaN and SiC, ten of this method's conduction edges were within about 0.8 eV, as often high as low. MgO's was about 3 eV too low, and that of an oxide of Al and Ti 1.5 eV too high. So a change in the barrier for electrons between insulators was no better than predicting none.", "caveats": ["By our own rule, a cell is partly crystallised if its cations' strongest Bragg peak is over half a perfect crystal's. Glassy ones have 0.15 to 0.4 of it, and some lie between.", "The hybrid's gaps of these glasses can miss those of real films by about 2 eV either way. Silica's is 9.9 eV against a measured 8.9 (Afanas'ev and Stesmans, 2000), and MgO's barriers on GaN are 2.3 eV for holes and 0.1 for electrons, against a measured 1.2 and 2.8 (Supardan and colleagues, 2019)."], "quench_ps": 14.1, "partly_crystallised": false, "density_g_cm3": 8.23, "optical_permittivity_zz": 4.33, "gap_ev": {"r2scan": 4.043, "hse06": 4.935, "dielectric_dependent_pbe0": 5.533, "dielectric_dependent_pbe0_with_vibrations": 5.262}, "cations": {"B": {"anions_around": 3.0, "median_bond_angstrom": 1.423}, "Hf": {"anions_around": 6.25, "median_bond_angstrom": 2.118}}, "largest_force_left_ev_angstrom": 0.033, "structure_from_learned_potential": {"lattice_angstrom": [[11.135, 0.0, 0.0], [0.0, 11.135, 0.0], [0.0, 0.0, 11.135]], "sites_fractional": [["B", 0.0925, 0.6003, 0.4879], ["O", 0.1551, 0.0694, 0.1145], ["Hf", 0.4866, 0.322, 0.6061], ["O", 0.3491, 0.3891, 0.7334], ["O", 0.6684, 0.272, 0.7034], ["O", 0.3292, 0.0961, 0.942], ["O", 0.9011, 0.0179, 0.303], ["O", 0.1168, 0.4882, 0.7269], ["O", 0.4476, 0.7379, 0.1426], ["B", 0.467, 0.0119, 0.1301], ["O", 0.9221, 0.8309, 0.7261], ["O", 0.3167, 0.5793, 0.0266], ["O", 0.5407, 0.4441, 0.7577], ["O", 0.1072, 0.1803, 0.844], ["Hf", 0.0075, 0.4034, 0.5956], ["Hf", 0.2594, 0.8769, 0.4416], ["O", 0.4629, 0.3409, 0.0206], ["O", 0.2192, 0.3775, 0.9364], ["Hf", 0.2441, 0.9503, 0.9994], ["Hf", 0.7403, 0.1026, 0.7009], ["Hf", 0.7438, 0.7934, 0.7857], ["O", 0.8532, 0.8463, 0.1593], ["O", 0.0726, 0.6181, 0.9665], ["O", 0.0944, 0.6762, 0.2294], ["O", 0.9562, 0.9747, 0.9592], ["O", 0.8267, 0.3506, 0.2345], ["O", 0.1581, 0.2178, 0.3621], ["Hf", 0.5658, 0.0588, 0.4213], ["O", 0.7018, 0.0709, 0.5342], ["Hf", 0.0229, 0.8019, 0.891], ["O", 0.4673, 0.108, 0.2077], ["O", 0.6734, 0.0182, 0.2748], ["N", 0.1137, 0.4772, 0.4561], ["O", 0.8893, 0.4196, 0.7577], ["Hf", 0.74, 0.4409, 0.1006], ["Hf", 0.9309, 0.1568, 0.9275], ["Hf", 0.5269, 0.6069, 0.2546], ["O", 0.6031, 0.5799, 0.0748], ["O", 0.3787, 0.0086, 0.4036], ["O", 0.3707, 0.3545, 0.4767], ["O", 0.1571, 0.9341, 0.8277], ["Hf", 0.9973, 0.8115, 0.5573], ["O", 0.4649, 0.1404, 0.5757], ["Hf", 0.4658, 0.6861, 0.96], ["Hf", 0.7862, 0.1629, 0.2401], ["N", 0.1445, 0.7017, 0.764], ["N", 0.7305, 0.4319, 0.9011], ["O", 0.6721, 0.7308, 0.2475], ["N", 0.1357, 0.7135, 0.4396], ["Hf", 0.75, 0.7169, 0.0764], ["B", 0.0888, 0.6077, 0.6943], ["N", 0.8548, 0.5764, 0.1213], ["Hf", 0.2671, 0.0885, 0.2625], ["Hf", 0.2385, 0.378, 0.361], ["B", 0.175, 0.7127, 0.3129], ["N", 0.3804, 0.8431, 0.9012], ["O", 0.6093, 0.8711, 0.4463], ["Hf", 0.7377, 0.3675, 0.4002], ["Hf", 0.0875, 0.0703, 0.6927], ["O", 0.6151, 0.4253, 0.5355], ["Hf", 0.4994, 0.9962, 0.8627], ["N", 0.3593, 0.9358, 0.156], ["O", 0.7481, 0.165, 0.8954], ["Hf", 0.2155, 0.5533, 0.8709], ["Hf", 0.3082, 0.4117, 0.0924], ["N", 0.0119, 0.6205, 0.5943], ["N", 0.6518, 0.9528, 0.7675], ["O", 0.9142, 0.0991, 0.7509], ["Hf", 0.7178, 0.4749, 0.6878], ["Hf", 0.2889, 0.8186, 0.7342], ["O", 0.6316, 0.4526, 0.2626], ["O", 0.6299, 0.7585, 0.9317], ["B", 0.362, 0.8113, 0.1958], ["O", 0.3822, 0.7803, 0.5811], ["O", 0.1745, 0.9079, 0.6066], ["O", 0.0496, 0.2266, 0.5839], ["Hf", 0.7642, 0.8674, 0.3247], ["B", 0.4249, 0.4863, 0.7673], ["Hf", 0.014, 0.1142, 0.4205], ["B", 0.3773, 0.0883, 0.6461], ["Hf", 0.0327, 0.5541, 0.1272], ["Hf", 0.9962, 0.969, 0.1437], ["O", 0.8621, 0.2199, 0.4017], ["O", 0.4806, 0.1858, 0.8143], ["N", 0.6808, 0.6615, 0.6734], ["O", 0.856, 0.7424, 0.9254], ["Hf", 0.2847, 0.2349, 0.842], ["O", 0.3944, 0.9811, 0.7012], ["N", 0.615, 0.2333, 0.3597], ["Hf", 0.515, 0.2928, 0.2163], ["N", 0.1379, 0.9798, 0.3469], ["N", 0.3888, 0.6023, 0.8043], ["O", 0.1515, 0.4303, 0.189], ["O", 0.4007, 0.4693, 0.2454], ["B", 0.8544, 0.4, 0.8762], ["O", 0.6589, 0.2587, 0.1007], ["O", 0.9096, 0.134, 0.1098], ["O", 0.2704, 0.149, 0.6725], ["O", 0.8392, 0.4336, 0.5392], ["Hf", 0.6121, 0.2846, 0.9033], ["O", 0.5248, 0.6247, 0.4282], ["O", 0.3238, 0.2679, 0.217], ["Hf", 0.5556, 0.7383, 0.5507], ["O", 0.5441, 0.0017, 0.0375], ["O", 0.9237, 0.3455, 0.9621], ["O", 0.9809, 0.0028, 0.5547], ["O", 0.8634, 0.7979, 0.4509], ["O", 0.1084, 0.8412, 0.0533], ["N", 0.2915, 0.7628, 0.2909]]}, "structure_after_r2scan": {"lattice_angstrom": [[10.94, 0.115, 0.018], [0.115, 10.952, 0.159], [0.018, 0.159, 11.58]], "sites_fractional": [["B", 0.0932, 0.6021, 0.4931], ["O", 0.1452, 0.0444, 0.1379], ["Hf", 0.4683, 0.3326, 0.5931], ["O", 0.378, 0.3915, 0.7589], ["O", 0.6307, 0.29, 0.7187], ["O", 0.3043, 0.0991, 0.9736], ["O", 0.9181, 0.0184, 0.2917], ["O", 0.1258, 0.4793, 0.7228], ["O", 0.4374, 0.7255, 0.1435], ["B", 0.4674, 0.0058, 0.1303], ["O", 0.9245, 0.8257, 0.7247], ["O", 0.308, 0.5748, 0.0213], ["O", 0.5046, 0.5161, 0.6535], ["O", 0.1031, 0.1837, 0.8426], ["Hf", 0.0062, 0.4071, 0.5953], ["Hf", 0.2825, 0.8772, 0.4607], ["O", 0.4368, 0.3271, 0.005], ["O", 0.2026, 0.3729, 0.9441], ["Hf", 0.2399, 0.939, 0.0058], ["Hf", 0.7279, 0.1155, 0.7088], ["Hf", 0.7488, 0.7868, 0.7818], ["O", 0.8465, 0.8443, 0.1586], ["O", 0.07, 0.6173, 0.9525], ["O", 0.0888, 0.714, 0.2563], ["O", 0.9645, 0.9783, 0.9487], ["O", 0.8361, 0.339, 0.2212], ["O", 0.1406, 0.2234, 0.3494], ["Hf", 0.5788, 0.0569, 0.4315], ["O", 0.7048, 0.0924, 0.545], ["Hf", 0.0252, 0.7981, 0.8776], ["O", 0.4657, 0.1095, 0.1933], ["O", 0.6812, 0.0111, 0.2883], ["N", 0.1025, 0.4798, 0.4529], ["O", 0.8743, 0.4119, 0.7527], ["Hf", 0.7596, 0.4384, 0.0899], ["Hf", 0.926, 0.1609, 0.9182], ["Hf", 0.5325, 0.6014, 0.255], ["O", 0.6105, 0.5827, 0.0721], ["O", 0.3982, 0.0089, 0.4019], ["O", 0.3532, 0.3568, 0.4671], ["O", 0.1634, 0.927, 0.8347], ["Hf", 0.0102, 0.8169, 0.561], ["O", 0.4659, 0.1401, 0.59], ["Hf", 0.4633, 0.676, 0.9672], ["Hf", 0.7912, 0.1575, 0.2369], ["N", 0.1464, 0.6979, 0.7572], ["N", 0.7032, 0.4406, 0.8877], ["O", 0.67, 0.73, 0.2429], ["N", 0.1496, 0.7155, 0.4566], ["Hf", 0.7452, 0.7223, 0.0717], ["B", 0.0938, 0.6032, 0.6919], ["N", 0.8659, 0.5848, 0.115], ["Hf", 0.2683, 0.0811, 0.2662], ["Hf", 0.219, 0.3814, 0.3525], ["B", 0.1814, 0.7262, 0.3328], ["N", 0.3769, 0.8377, 0.9154], ["O", 0.6255, 0.8637, 0.4573], ["Hf", 0.7418, 0.3613, 0.3892], ["Hf", 0.0908, 0.0812, 0.6934], ["O", 0.6186, 0.3907, 0.5196], ["Hf", 0.5191, 0.9681, 0.8763], ["N", 0.3595, 0.9314, 0.1625], ["O", 0.739, 0.1628, 0.8919], ["Hf", 0.2137, 0.5455, 0.8681], ["Hf", 0.2927, 0.4071, 0.093], ["N", 0.0133, 0.617, 0.5975], ["N", 0.6635, 0.951, 0.7632], ["O", 0.9081, 0.1142, 0.7465], ["Hf", 0.7085, 0.4674, 0.6682], ["Hf", 0.2995, 0.8123, 0.7442], ["O", 0.6458, 0.4521, 0.2533], ["O", 0.6201, 0.7694, 0.9235], ["B", 0.3636, 0.8065, 0.2051], ["O", 0.3959, 0.7777, 0.5923], ["O", 0.1875, 0.9124, 0.6167], ["O", 0.0624, 0.2286, 0.5802], ["Hf", 0.7687, 0.8538, 0.3254], ["B", 0.4244, 0.5126, 0.7444], ["Hf", 0.0164, 0.1073, 0.4231], ["B", 0.3879, 0.0872, 0.669], ["Hf", 0.0468, 0.6138, 0.1261], ["Hf", 0.9825, 0.9632, 0.1263], ["O", 0.8612, 0.2151, 0.395], ["O", 0.4833, 0.1537, 0.843], ["N", 0.6972, 0.6592, 0.6664], ["O", 0.8533, 0.7534, 0.9275], ["Hf", 0.2916, 0.2321, 0.863], ["O", 0.4057, 0.9743, 0.72], ["N", 0.6178, 0.2273, 0.3427], ["Hf", 0.5143, 0.2908, 0.2088], ["N", 0.1571, 0.9851, 0.3809], ["N", 0.3866, 0.6152, 0.8082], ["O", 0.1446, 0.4665, 0.1898], ["O", 0.4094, 0.4627, 0.2271], ["B", 0.8278, 0.4044, 0.8658], ["O", 0.6525, 0.2685, 0.0912], ["O", 0.8898, 0.126, 0.0921], ["O", 0.281, 0.1523, 0.6981], ["O", 0.8362, 0.4301, 0.5338], ["Hf", 0.5985, 0.2813, 0.9114], ["O", 0.5442, 0.6143, 0.4221], ["O", 0.3118, 0.2674, 0.2173], ["Hf", 0.5639, 0.719, 0.55], ["O", 0.5508, 0.9844, 0.0464], ["O", 0.8937, 0.3514, 0.9581], ["O", 0.9823, 0.0063, 0.5653], ["O", 0.885, 0.8039, 0.4456], ["O", 0.0973, 0.8189, 0.0507], ["N", 0.3049, 0.7616, 0.3082]]}, "run_times": ["r²SCAN and HSE06 on the channel's crystal in our DFT code (4 atoms): 11 s on 16 vCPUs (Intel Xeon).", "melt, quench and vibrations of the glass with PET-MAD, 6 runs (109 atoms): 2,506 to 2,654 s each on 4 vCPUs (AMD EPYC).", "r²SCAN relaxation of the glass in our DFT code, 6 runs (109 atoms): 386 to 775 s each on 16 vCPUs (Intel Xeon).", "levels of the glass in our DFT code, once with HSE06 and twice with dielectric-dependent PBE0, 6 runs (109 atoms): 674 to 2,979 s each on 16 vCPUs (Intel Xeon).", "melt and quench of the insulator on the channel with PET-MAD, 10 runs (288 atoms): 942 to 2,971 s each on 16 vCPUs (AMD EPYC, Intel Xeon).", "r²SCAN relaxation of the stack in our DFT code, 10 runs (378 atoms): 438 to 1,867 s each on 16 vCPUs (AMD EPYC, Intel Xeon)."]}